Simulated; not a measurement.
{"formula": "Sr", "space_group": "Fm-3m", "property": "the elastic constants, and the bulk, shear and Young's moduli", "method": {"name": "small strains, starting from the crystal as relaxed in revTPSS", "program": "VASP 6.6.1", "run_in": "revTPSS", "as_run": ["VASP strained the relaxed crystal, in revTPSS."], "in_general": "The cell is strained slightly along each independent direction, its atoms are relaxed, and the elastic constants are read from the stresses, in the ground state's own method and magnetic order. The moduli are Hill's means for a dense polycrystal at 0 K. They say how a perfect crystal gives at first, and nothing of when it yields or breaks. Our DFT code, VASP or ABINIT gives the forces and stresses, and our own scripts fit the constants to them. Outside our DFT code they also relax the atoms, and they correct VASP's stress for its cutoff."}, "notes": ["VASP strained the relaxed crystal, in revTPSS."], "caution": "Some of these results are doubtful; see the notes after them.", "structure": {"cell": {"a": 6.007}, "sites": [["Sr", "4a", 0, 0, 0]], "relaxed_in": "revTPSS", "starting_structure": "a measured one from the Crystallography Open Database"}, "values": {"bulk_modulus_in_GPa": 11, "shear_modulus_in_GPa": 6, "Young's_modulus_in_GPa": 16}, "notes_on_the_results": {"notes": ["Elastic constants in GPa (atoms relaxed under strains of about 2%): C₁₁ = 14.4, C₁₂ = 9.7, C₄₄ = 11.9.", "A polycrystal, by Hill's mean: bulk modulus 11.3 GPa, shear modulus 6.3 GPa, Young's modulus 16.0 GPa, Poisson's ratio 0.26. The crystal is so anisotropic that the mean is only a rough guide, since Reuss's and Voigt's bounds put the shear modulus between 4.6 and 8.1 GPa."]}, "run_times": {"this_calculation": ["The learned potential PET-OMat, finite-difference Hessian to precondition DFT's relaxation, 2 runs (1 atom): 1 to 2 s each on 4 vCPUs (AMD EPYC).", "VASP, revTPSS relaxation in a fixed cell for the elastic constants, 2 runs (1 atom, 19×19×19 k-mesh, 1 step): 1.9 to 2.0 min each on 16 vCPUs (AMD EPYC).", "Together these used 62 vCPU-minutes."]}}